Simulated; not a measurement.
{"formula": "Nb3TeI4Cl3", "space_group": "P3m1", "property": "relaxed structure and formation energy", "method": {"name": "r²SCAN+rVV10", "program": "dft", "known_error": "On layered crystals in our tests, it missed measured formation enthalpies by 0.08 eV per atom and volumes by 1.9% on average. Its competing phases and elements may have used any of our builds. Put on one zero, their energies agreed within 0.13 meV per atom in nine of ten, but about one magnetic run in fifty ended in another state."}, "notes": ["A learned potential took the relaxation's first steps, and DFT finished it. No distortion of lower symmetry was looked for, except any that an order of spins or orbitals brings, so the crystal may be unstable against one.", "The values with spin–orbit coupling rest on a further run, with no atom moved. All the others leave it out.", "The hull is built from a list of measured and predicted phases of these elements, in the same method. Most of those were relaxed by a learned potential and then loosely by DFT, which in a few left the potential's cell as it was.", "In our tests the cohesive energies of 22 transition metals missed by 0.4 eV per atom on average, and a compound carries its elements' errors in proportion.", "A label such as I1 counts that element's sites, in the structure's order.", "The formation energy is relative to bcc Nb, trigonal Te, solid I₂ and Cl₂ molecules.", "Our list of phases has no other structure of this formula, so none was compared."], "caution": "Some of these results are doubtful; see the notes after them.", "values": {"formation_energy_eV_per_atom": -1.047, "energy_above_hull_meV_per_atom": 2, "cohesive_energy_eV_per_atom": 4.01, "band_gap_eV": 0.93, "gap_is_direct": true, "least_direct_gap_eV": 0.93, "density_g_per_cm3": 5.25, "volume_Å3_per_atom": 29.36, "magnetic_order": "none", "formation_energy_with_spin_orbit_eV_per_atom": -1.038, "band_gap_with_spin_orbit_eV": 0.9, "least_direct_gap_with_spin_orbit_eV": 0.92, "dimensions_of_bonding": 2, "is_polar": true, "nearest_neighbours_Å": {"Nb–Cl": 2.44, "Nb–Te": 2.7, "Nb–I": 2.88}, "neighbours": {"Nb": "2 Cl at 2.44 Å (93° apart), 1 Te at 2.70 Å, 3 I (2 at 2.88 and 1 at 3.06 Å) and 2 Nb at 2.93 Å [NbCl₂TeI₃ octahedron, angles 80 to 109°]", "Te": "3 Nb at 2.70 Å", "I1": "3 Nb at 3.06 Å", "I2": "2 Nb at 2.88 Å (104° apart)", "Cl": "2 Nb at 2.44 Å (74° apart)"}, "lowest_mixture_of_other_formulas": [{"formula": "Nb3TeI7", "space_group": "P6_3mc", "share_of_atoms": 0.571, "formation_energy_eV_per_atom": -0.676, "structure_is_from": "the Materials Project"}, {"formula": "Nb3TeCl7", "space_group": "P-3m1", "share_of_atoms": 0.429, "formation_energy_eV_per_atom": -1.546, "structure_is_from": "the Materials Project"}], "energy_above_that_mixture_meV_per_atom": 2}, "structure": {"cell": {"a": 7.464, "c": 6.694}, "sites": [["Nb", "3d", 0.1306, 0.8694, 0], ["Te", "1a", 0, 0, 0.3154], ["I", "1b", "1/3", "2/3", 0.764], ["I", "3d", 0.5025, 0.4975, 0.2299], ["Cl", "3d", 0.8428, 0.1572, 0.7696]], "relaxed_in": "r²SCAN+rVV10", "before_relaxation": {"source": "a calculated one, made by putting other elements into a structure from the Materials Project or the Crystallography Open Database and relaxing it with the learned potential PET-OMat", "space_group": "P3m1", "cell": {"a": 7.576, "c": 7.18}, "sites": [["Nb", "3d", 0.1305, 0.8695, 0], ["Te", "1a", 0, 0, 0.2972], ["I", "1b", "1/3", "2/3", 0.7823], ["I", "3d", 0.5028, 0.4972, 0.2114], ["Cl", "3d", 0.8458, 0.1542, 0.7814]]}}, "notes_on_the_results": {"notes": ["Through its 1 Te, 3 I and 2 Cl, Nb shares edges with 4 Nb.", "The strongest bonds, judged by their lengths, form layers, and the shortest contact between those is Te–Cl at 3.66 Å.", "No lower state came from starting with parallel or opposed spins.", "The band gap is direct, at M. The valence bands are as high at a point near k = (0.33, 0, 0.08), to within 0.01 eV. Here k is in the reciprocal axes of the conventional cell.", "At its size, the gap in r²SCAN+rVV10 is typically 20 to 40% too narrow, by our tests, and can be under half the real one."]}, "run_times": {"relaxation_and_ground_state": ["r²SCAN+rVV10 single point, 5 runs (11 atoms): from 9 s (48 k-points, light settings) to 21 s (48 k-points, spin-polarised, light settings) on 4 vCPUs, summing to 73 s.", "r²SCAN+rVV10 relaxation, 2 runs (11 atoms): 12 s (150 k-points, 2 steps) and 14 s (4×4×4 k-mesh, 8 steps) on 16 vCPUs (Intel Xeon).", "r²SCAN+rVV10 single point with band energies, 2 runs (11 atoms, 5×5×5 k-mesh): 8 s (bands at 38 k-points) and 26 s (bands at 80 k-points) on 16 vCPUs.", "r²SCAN+rVV10+SOC single point with band energies (11 atoms, 48 k-points, bands at 10 k-points): 13 s on 16 vCPUs (AMD EPYC).", "Together these used 24 vCPU-minutes."]}}